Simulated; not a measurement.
{"formula": "La2Zn2N3", "space_group": "C2/m", "property": "optical response and colour of a metal", "method": {"name": "r²SCAN", "program": "dft", "known_error": "In our tests on 21 metals, its reflectance near 633 nm missed the measured one by 4 percentage points in the median, but by 19 to 28 in copper, TiN and AuAl₂, and in an earlier test by 38 in VN."}, "notes": ["The spectrum is that of independent particles, without local fields or spin–orbit coupling. The free electrons' damping isn't calculated, but taken as 0.1 eV. The transitions between bands are smeared by 0.1 eV, and their lifetimes, which would smooth peaks and dips, are left out.", "A reflectance is a flat surface's at normal incidence, and the colour is that of its mirror reflection in daylight. They and ε are means over polarisations. The film is free-standing and has that mean ε, and the sunlight is AM1.5G. The sphere is far smaller than the wavelength, and a value for a range is a mean over photon energy. The dip is the lowest clear local minimum from 390 to 750 nm, and its place is only rough.", "r²SCAN misplaces the f levels of La, so the transitions from or to them are unreliable.", "The lowest plasmon is taken as the first energy at which ε₁ rises through zero with an ε₂ under 2, or under 5 if that zero is sharp. The strongest peak of energy loss can lie far higher. Over 8 eV ε₁ often grazes zero, so the plasmon can be many eV wide, and another zero could have counted. Its energy hasn't been tested against measurement."], "structure": {"cell": {"a": 11.689, "b": 3.525, "c": 5.268, "beta": 100.49}, "sites": [["La", "4i", 0.3487, 0, 0.7854], ["Zn", "4i", 0.0839, 0, 0.7035], ["N", "2a", 0, 0, 0], ["N", "4i", 0.3141, 0, 0.2758]], "relaxed_in": "r²SCAN", "starting_structure": "a calculated one from the Alexandria database"}, "values": {"unscreened_plasma_energy_of_free_electrons_eV": 2.85, "least_unscreened_plasma_energy_over_polarisations_eV": 1.43, "polarisation_of_plasmon_and_onset": "in the direction in which the crystal conducts best", "lowest_plasmon_eV": 12.47, "interband_onset_eV": 1.11, "reflectance_percent": {"450 nm": 29, "550 nm": 27, "633 nm": 24, "650 nm": 25}, "permittivity_at_633_nm": {"ε1": 7.5, "ε2": 3.0}, "dip_in_reflectance": {"wavelength_nm": 620, "reflectance_percent": 24}, "interband_ε2": {"0.5 eV": 0.0, "0.75 eV": 0.05, "1 eV": 0.78, "1.25 eV": 1.7, "1.5 eV": 3.6, "2 eV": 2.8, "3 eV": 6.1, "5 eV": 9.2}, "colour_CIELAB": {"L*": 58, "a*": -3, "b*": -4, "C*": 5}, "sunlight_absorbed_by_an_opaque_piece_percent": 68, "daylight_through_a_10_nm_film_percent": 60, "width_of_hyperbolic_range_eV": 0.75, "absorption_of_a_small_sphere_in_water_um2_per_um3": {"400 to 700 nm": 8.6, "700 to 1350 nm": 9.1}, "mean_interband_ε2_from_800_to_2500_nm": 1.2}, "ground_state": {"method": "r²SCAN", "program": "dft", "energy_above_hull_meV_per_atom": 0, "magnetic_order": "none"}, "notes_on_the_results": {"notes": ["The free electrons' plasma energy is 2.85 eV (4.4 along c, 1.6 perpendicular to the bc plane and 1.4 along b). The plasmon is given for light polarised in the direction in which the crystal conducts best. That polarisation's ε₁ first rises through zero at 1.44 eV, but with an ε₂ of 3.9 that is too damped to count as a plasmon. With such a loss a zero counts only if its width is under a fifth of its energy, and this one's width is 1.08 eV. The lowest zero that is sharp, or has little loss, is the plasmon at 12.47 eV.", "Up to 8 eV, the mean ε₂ of the transitions between bands has local peaks of 3.8 at 1.6 eV, 6.5 at 2.8 eV and 9.2 at 4.9 eV. For light polarised in the direction in which the crystal conducts best, the ε₂ of the transitions between bands first reaches 1 at 1.11 eV. A clear window, in which it stays under 1 just above the plasmon, is looked for only where the plasmon lies under 5 eV.", "At 633 nm, by axis, ε is 1.7 + 2.9i at 5° from c, 10 + 3.2i nearly perpendicular to the bc plane and 10 + 2.9i along b. Depending on the polarisation, the reflectance runs from 15 to 29%, a contrast of 14 points.", "Between 0.5 and 5 eV, a small sphere of it in water absorbs with its most prominent peak at 1.20 eV, where its cross-section for each volume is 17 μm² per μm³ and ε is −3.7 + 2.6i for the polarisation that absorbs most. By 5 eV that cross-section has risen further, to 38. The sphere's plasmon needs ε₁ near −3.5 and a small ε₂.", "From 0.49 eV to 1.24 eV the crystal is hyperbolic: ε₁ is negative for one polarisation and positive for another, and in both larger in size than ε₂. The loss matters least at 0.77 eV, where ε is −24 + 4.3i along c and 7.2 + 0.56i along b. Its lower end is set by the positive ε₁, and just beyond it ε is 1.5 + 1.8i along b. Its upper end is set by the negative ε₁, and just beyond it ε is −2.6 + 2.8i at 4° from c."]}, "run_times": {"this_property": ["r²SCAN single point with independent-particle optics (7 atoms, 576 k-points, 57 empty bands, k·p interpolation between the k-points): 18 min on 4 vCPUs (AMD EPYC)."]}}